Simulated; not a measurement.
{"formula": "Zr2Se3S", "space_group": "Pmn2_1", "property": "orbital make-up of the electronic states", "method": {"name": "r²SCAN+rVV10, with Löwdin's projections of the states", "program": "our DFT code", "known_error": "In our tests on 61 crystals, our DFT code and VASP agreed within 0.05 eV on a centre and 1 point on a share nine times in ten, but another choice of orbitals often changes a share by 10 to 60% of itself, and typically moves a centre by 0.1 eV, or by 0.3 for an early metal's d and 0.7 for a metal's p."}, "notes": ["Our DFT code projects the states on free atoms' orbitals, made orthogonal by Löwdin's method, and our own script averages over energy, so counts and shares are approximate.", "A shell's centre is the mean energy of the middle 80% of its filled states, over all its element's atoms, and its marks are the means around their 10% and 90% points. Its count includes its share of the bonds, so a formally empty shell has one too.", "Energies are from the valence-band top, and states are counted down to −17 eV. A shell may have gaps between its marks, so its centre is a mean and needn't be a level. Weight in a distant band can pull a mark far out, and the centre too.", "The shares of the highest filled and the lowest empty state are means over any states that are degenerate with them. Those within 0.3 eV can differ, since a flatter band nearby can outweigh that state.", "The rest of the states lies in shells that aren't named, such as most elements' outer s, or in no orbital, as between the atoms. Most metals' empty p shells aren't projected on, so their neighbours' counts and shares take in part of that weight.", "These states are calculated without spin–orbit coupling, which would split Se 4p."], "caution": "The crystal's structure or ground state is in some doubt; see the notes after the results.", "values": {"filled_shells": {"Zr 4d": {"electrons_per_atom": 2.6, "centre_eV": null, "lower_mark_eV": null, "upper_mark_eV": -1.5}, "Se 4p": {"electrons_per_atom": 4.5, "centre_eV": -2.33, "lower_mark_eV": -3.9, "upper_mark_eV": -0.9}, "S 3p": {"electrons_per_atom": 4.6, "centre_eV": -2.91, "lower_mark_eV": -4.2, "upper_mark_eV": -1.2}}, "shares_within_0.3_eV_of_the_valence_band_top_percent": {"Se 4p": 79, "S 3p": 15, "Zr 4d": 4, "the rest": 2}, "shares_within_0.3_eV_of_the_conduction_band_bottom_percent": {"Zr 4d": 76, "Se 4p": 13, "S 3p": 5, "the rest": 6}, "shares_of_the_highest_filled_state_percent": {"Se 4p": 86, "S 3p": 12, "Zr 4d": 1, "the rest": 2}, "shares_of_the_lowest_empty_state_percent": {"Zr 4d": 77, "Se 4p": 14, "S 3p": 2, "the rest": 7}}, "structure": {"cell": {"a": 3.762, "b": 6.513, "c": 12.418}, "sites": [["Zr", "2a", 0, 0.0804, 0], ["Zr", "2a", 0, 0.4146, 0.4987], ["Se", "2a", 0, 0.4163, 0.1253], ["Se", "2a", 0, 0.7491, 0.8703], ["Se", "2a", 0, 0.75, 0.3713], ["S", "2a", 0, 0.0837, 0.6108]], "relaxed_in": "r²SCAN+rVV10", "starting_structure": "a calculated one from the Open Quantum Materials Database"}, "ground_state": {"method": "r²SCAN+rVV10", "program": "our DFT code", "energy_above_hull_meV_per_atom": 7, "magnetic_order": "none"}, "notes_on_the_results": {"notes": ["Part of Zr 4d lies far down, among the s bands, which pull its lower mark down to −9.3 eV, and can pull its centre too, which comes out at −3.22 eV, so neither is given as a value.", "The remaining notes are on the crystal's structure and ground state.", "At its size, the gap in r²SCAN+rVV10 is typically 20 to 40% too narrow, by our tests, and can be under half the real one."]}, "run_times": {"this_property": ["Our DFT code, r²SCAN+rVV10 single point with density of states (12 atoms, 120 k-points, 675-point k-mesh for the density of states): 38 s on 16 vCPUs (AMD EPYC)."]}}